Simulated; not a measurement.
{"formula": "Ni3Pd2Pt3", "space_group": "C2/m", "property": "band gap", "method": {"name": "HSE06, without phonons or spin–orbit coupling", "program": "dft", "known_error": "In our tests HSE06 closed several narrow gaps, of up to 0.3 eV, and an optical one of 0.75 eV. A zero can also be false where the real crystal has a lower symmetry."}, "notes": ["The remaining notes are on the crystal's structure and ground state.", "r²SCAN can give a metal moments that are too large, or that the real one lacks, and can choose the wrong order."], "values": {"band_gap_eV": 0.0}, "structure": {"cell": {"a": 5.334, "b": 10.915, "c": 4.588, "beta": 124.33}, "sites": [["Ni", "2a", 0, 0, 0], ["Ni", "4h", 0, 0.3776, 0.5], ["Pd", "4g", 0, 0.2504, 0], ["Pt", "2b", 0, 0.5, 0], ["Pt", "4h", 0, 0.1224, 0.5]], "relaxed_in": "r²SCAN", "starting_structure": "a calculated one from the Alexandria database"}, "ground_state": {"method": "r²SCAN", "program": "dft", "energy_above_hull_meV_per_atom": 49, "band_gap_eV": 0.0, "band_gap_with_spin_orbit_eV": 0.0, "magnetic_order": "ferromagnetic"}, "notes_on_the_results": {"notes": ["Neither spin has a gap at the Fermi level in HSE06."]}, "run_times": {"this_property": ["HSE06 single point with band energies (8 atoms, 175 k-points, bands at 16 k-points, spin-polarised): 2.6 min on 16 vCPUs (Intel Xeon).", "HSE06 single point (8 atoms, 175 k-points, spin-polarised): 2.7 min on 16 vCPUs (Intel Xeon).", "Together these used 85 vCPU-minutes."]}}